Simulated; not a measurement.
{"material": "amorphous HfO₂", "defect": "interstitial Co", "method": "These results are calculated by density functional theory, in the hybrid HSE06 unless a key names another functional. The film is modelled by 6 periodic cells, with no surface, which were chosen from 12 for a low energy and a wide gap. First the learned potential PET-MAD-S 1.6 quenched them from the melt at about 70 K/ps, with springs to keep hot anions from pairing. r²SCAN then aged each by keeping whichever of over 100 local disturbances lowered it, and r²SCAN+rVV10 relaxed it to zero stress. Plain r²SCAN then relaxed its atoms once more. Each site is a random hollow of a cell. The film only relaxes about the defect, and isn't melted or annealed with it, so an impurity that was there during growth may be bonded otherwise. The search can move the defect by a bond or more, and to another place at each charge. Our plane-wave PAW DFT code relaxed each charge at fixed volume and spin, first in r²SCAN (500 eV) from distorted starts and from the neighbouring charges' structures, and then in HSE06 (450 eV) from the best of those, and at some sites also from the bond that two holes make in the cell with nothing added, at Γ. Spin–orbit coupling and zero-point motion are left out. Charged cells have Kumagai and Oba's correction, and vertical levels that of Gake et al., both in our own code, with the film's dielectric constants from perturbation theory in r²SCAN, at Γ in one to three of its cells. A carrier that is trapped away from the defect gets a point charge of its own, even in a neutral cell. Where such a neutral has one pair and no spin, the defect's point charge is shifted by the dipole of the ions' moves. With a distant carrier the correction is rough, and can be off by more than the error stated below.", "known_error": "In our tests, mostly on vacancies, H and main-group guests in oxides and nitrides, a site's thermodynamic level in HSE06 moved by 0.05 eV in VASP at the same structures (root mean square), by 0.2 in a cell four times as large, and by 0.2 with 60% more starts, which moved a mean of six sites by 0.1. Most hardly moved, and a few by 1 eV or more. Those starts moved HSE06's vertical levels by 0.4 eV, and formation energies in both HSE06 and r²SCAN by 0.2, apart from two sites in Si₃N₄. Where we compared them, HSE06's gaps of such cells lay from about 1.5 eV under measured ones (SiO₂ and AlN) to about 1 over (Nb₂O₅), so whether a level near an edge is in a real film's gap isn't settled.", "check_against_measurements": "In HSE06, eleven vertical levels in amorphous oxides were 0.9 eV from measured absorption, photoemission and detrapping energies (root mean square), which misses our bar of 0.6, though an absorption also has the attraction that these leave out. The error in a change was 1.2 eV, against 2.1 for predicting none. HSE06's thermodynamic levels in two silicate glasses failed against redox potentials in melts: under 80% of pairs were in order, and changes were worse than predicting none. A melt compensates each charge and these cells don't, and the errors follow the defect's charge, by about 1 eV for each unit.", "definitions": "A level is the Fermi level at which two relaxed charges are equal in energy, whatever barrier lies between them. A vertical level keeps the atoms of its first charge, and has no attraction between electron and hole. Each method's edges are its own highest filled and lowest empty levels of the same cell with nothing added. They can be tail states, and they and the film's own traps can lie on the miscoordinated atoms that a fast quench leaves. U is the level at which a charge gains an electron less that at which it loses one. It is given only at sites where every carrier is on or beside the defect, and the spin on the Co changes in both steps with no bond between anions made or broken, so its mean needn't be the difference of the mean levels. A carrier counts as spread if under about half of it lies in a sphere of 15 atoms' volume. So small a cell can't hold a shallow, hydrogen-like state. A state with no unpaired electron is spin-restricted. Each method has its own state of each charge, which is the lowest that it found before any correction, except that one with a spread carrier has to be 0.7 eV lower to count, and one with a carrier trapped elsewhere 0.5 eV. Charges that weren't tried can be lower, as the film itself can trap further carriers. A bond is any contact within 0.45 Å of the covalent radii's sum that no third atom bridges at over 80°. But two cations, or two anions, that have two N or O neighbours in common count as bonded only if they share a filled orbital near the gap. Formation energies have the Fermi level at the method's own valence edge, and exchange atoms with fcc Co. They leave out what the glass itself gained, where undoing the defect shows a gain. If the Co held all the change, its formal valence would be the charge. An atom's spin or share is that in its Voronoi cell. Where a state lists contacts between the film's cations, two that have an N or O neighbour in common appear only if they share a filled orbital near the gap. A real bond can be missing from that list.", "charges_tried": ["+4", "+3", "+2", "+1", "0"], "site": "5 of 6", "place_angstrom": [4.87, 5.1, 8.22], "the_host_cells_atoms_by_number_of_bonds_in_r2scan": {"Hf": {"5": 1, "6": 17, "7": 16, "8": 1, "9": 1}, "O": {"2": 2, "3": 48, "4": 22}}, "structure_before_relaxing_made_from_the_r2scan_host": {"lattice_angstrom": [[11.121, 0.202, -0.323], [0.203, 11.042, -0.149], [-0.323, -0.149, 10.817]], "positions_angstrom": {"Hf1": [4.98, 5.27, 3.17], "Hf2": [10.66, 5.91, 9.07], "Hf3": [10.78, 9.32, 4.62], "Hf4": [8.72, 0.39, 9.89], "Hf5": [2.32, 7.56, 9.04], "Hf6": [1.1, 0.61, 3.82], "Hf7": [5.89, 2.84, 9.09], "Hf8": [9.4, 3.11, 7.99], "Hf9": [2.0, 3.44, 8.98], "Hf10": [10.93, 4.09, 4.29], "Hf11": [3.6, 10.79, 1.56], "Hf12": [7.27, 9.58, 3.83], "Hf13": [7.41, 6.51, 8.43], "Hf14": [3.95, 2.83, 0.96], "Hf15": [3.06, 3.45, 5.33], "Hf16": [5.07, 8.08, 0.46], "Hf17": [4.77, 7.04, 6.09], "Hf18": [9.9, 5.91, 1.85], "Hf19": [1.32, 6.04, 6.31], "Hf20": [1.15, 1.34, 0.29], "Hf21": [9.69, 2.65, 1.61], "Hf22": [2.74, 8.35, 3.7], "Hf23": [10.43, 8.99, 8.41], "Hf24": [6.66, 0.23, 1.15], "Hf25": [2.11, 5.66, 0.87], "Hf26": [8.87, 1.4, 5.24], "Hf27": [3.83, 10.67, 5.91], "Hf28": [0.79, 0.04, 7.75], "Hf29": [7.2, 9.42, 6.94], "Hf30": [5.41, 1.33, 4.02], "Hf31": [8.52, 8.48, 0.38], "Hf32": [6.93, 5.32, 0.62], "Hf33": [4.43, 10.72, 9.2], "Hf34": [6.43, 3.91, 5.71], "Hf35": [0.59, 8.79, 1.26], "Hf36": [8.18, 6.65, 5.09], "O37": [8.67, 4.35, 1.07], "O38": [10.14, 7.97, 1.64], "O39": [5.57, 1.1, 10.1], "O40": [9.6, 5.77, 3.84], "O41": [1.12, 7.64, 5.08], "O42": [0.56, 7.69, 10.29], "O43": [5.56, 6.47, 1.66], "O44": [5.19, 10.17, 0.38], "O45": [9.01, 8.42, 4.2], "O46": [1.25, 2.38, 4.8], "O47": [3.94, 3.25, 9.78], "O48": [5.96, 7.8, 7.59], "O49": [0.91, 9.47, 3.23], "O50": [6.46, 4.76, 9.46], "O51": [1.7, 5.43, 9.55], "O52": [2.92, 0.15, 7.9], "O53": [0.31, 6.98, 7.92], "O54": [10.58, -0.02, 9.11], "O55": [3.12, 10.57, 3.61], "O56": [3.07, 6.75, 7.3], "O57": [9.07, 7.45, 9.44], "O58": [3.5, 6.95, 0.02], "O59": [9.49, 2.67, 3.74], "O60": [3.82, 1.52, 5.39], "O61": [0.0, 3.83, 8.78], "O62": [4.81, 3.33, 3.99], "O63": [5.56, 10.47, 4.6], "O64": [1.73, 7.18, 2.15], "O65": [0.06, 5.55, 0.54], "O66": [4.97, 1.23, 2.02], "O67": [7.13, 9.21, 1.81], "O68": [4.55, 5.03, 5.66], "O69": [10.21, 1.58, 6.78], "O70": [8.44, 3.38, 6.28], "O71": [6.57, 8.01, 5.03], "O72": [6.51, 7.24, 10.26], "O73": [10.36, 2.31, -0.39], "O74": [5.53, 10.49, 7.42], "O75": [10.8, 5.14, 6.0], "O76": [7.87, 2.03, 8.84], "O77": [2.0, 3.34, 0.27], "O78": [7.16, 0.42, 3.14], "O79": [8.53, 7.67, 6.91], "O80": [7.39, 10.06, 10.35], "O81": [1.75, 4.89, 4.66], "O82": [3.7, 8.69, 5.56], "O83": [8.36, -1.0, 8.35], "O84": [6.99, 5.67, 6.59], "O85": [2.42, 1.56, 2.18], "O86": [3.38, 4.58, 2.01], "O87": [4.05, 6.82, 4.01], "O88": [1.18, 1.61, 9.02], "O89": [6.84, 5.29, 4.09], "O90": [5.77, 3.83, 1.31], "O91": [3.92, 8.78, 2.04], "O92": [2.39, 3.99, 7.09], "O93": [8.87, 5.04, 8.53], "O94": [8.27, 1.39, 0.86], "O95": [10.12, 9.84, -0.04], "O96": [8.08, 10.58, 5.48], "O97": [11.11, 1.24, 1.8], "O98": [1.44, 9.28, 8.47], "O99": [1.82, 10.35, 0.72], "O100": [5.49, 3.0, 7.24], "O101": [10.67, 9.74, 6.53], "O102": [1.69, 10.79, 5.66], "O103": [6.91, 2.06, 5.01], "O104": [10.45, 11.26, 4.11], "O105": [3.31, 0.96, -0.1], "O106": [8.13, 6.72, 1.45], "O107": [3.96, 8.71, 9.39], "O108": [11.02, 4.19, 2.27], "Co109": [4.87, 5.1, 8.22]}}, "gap_in_hse06_ev": 5.72, "gap_in_r2scan_ev": 4.56, "levels": [{"charges": "+4/+3", "above_valence_edge_in_hse06_ev": 1.11, "below_conduction_edge_in_hse06_ev": 4.61, "above_valence_edge_in_r2scan_ev": -0.1, "notes_on_hse06": ["Here a carrier lies mainly on the film's atoms beyond the defect's first neighbours at charge +4, in a trap that the film has anyway or that the defect made."]}, {"charges": "+3/+2", "above_valence_edge_in_hse06_ev": 1.12, "below_conduction_edge_in_hse06_ev": 4.6, "above_valence_edge_in_r2scan_ev": 0.89}, {"charges": "+2/+1", "above_valence_edge_in_hse06_ev": 3.45, "below_conduction_edge_in_hse06_ev": 2.26, "above_valence_edge_in_r2scan_ev": 2.39}, {"charges": "+1/0", "above_valence_edge_in_hse06_ev": 4.85, "below_conduction_edge_in_hse06_ev": 0.87, "above_valence_edge_in_r2scan_ev": 3.98}], "vertical_levels": [{"from_charge": "+3", "to_charge": "+2", "above_valence_edge_in_hse06_ev": 2.92, "below_conduction_edge_in_hse06_ev": 2.8}, {"from_charge": "+2", "to_charge": "+3", "above_valence_edge_in_hse06_ev": -0.21, "below_conduction_edge_in_hse06_ev": 5.93, "notes_on_hse06": ["Here it lies within the valence band."]}, {"from_charge": "+2", "to_charge": "+1", "above_valence_edge_in_hse06_ev": 4.66, "below_conduction_edge_in_hse06_ev": 1.06}, {"from_charge": "+1", "to_charge": "+2", "above_valence_edge_in_hse06_ev": 2.25, "below_conduction_edge_in_hse06_ev": 3.47}, {"from_charge": "0", "to_charge": "+1", "above_valence_edge_in_hse06_ev": 3.71, "below_conduction_edge_in_hse06_ev": 2.01}], "u_by_charge_in_hse06_ev": {"+2": 2.34, "+1": 1.4}, "states_in_hse06": [{"charge": "+4", "unpaired_electrons": 3, "carriers": "some trapped elsewhere in the film", "lowest_of_the_charges_tried_at_fermi_levels": "below 1.11 eV", "formation_energy_in_r2scan_ev": -3.8, "correction_included_in_hse06_ev": 1.95, "bonds_of_the_added_Co": "O at 1.95, O at 2.02, O at 2.04, O at 2.08, O at 2.30 Å", "new_bonds_between_anions": ["O69–O70 at 1.48 Å"], "atoms_with_most_spin": [{"atom": "Co109", "spin": 2.72}], "trapped_pairs": [{"what": "two holes, in a new bond", "mainly_on": [{"atom": "O69", "from_the_added_atom_angstrom": 6.4, "bonds": "O at 1.48, Hf at 2.16, Hf at 2.24, Hf at 2.53 Å"}, {"atom": "O70", "from_the_added_atom_angstrom": 5.8, "bonds": "O at 1.48, Hf at 2.24, Hf at 2.26, Hf at 2.46 Å"}]}], "other_minima": [{"uncorrected_energy_over_this_in_hse06_ev": 0.3, "unpaired_electrons": 5}, {"uncorrected_energy_over_this_in_hse06_ev": 0.85, "unpaired_electrons": 3, "carriers": "on or beside the defect"}, {"uncorrected_energy_over_this_in_hse06_ev": 1.17, "unpaired_electrons": 1, "carriers": "on or beside the defect"}], "unpaired_electrons_tried_in_either_method": [1, 3, 5], "starts": {"HSE06": 4, "r²SCAN": 27}, "largest_force_ev_per_angstrom": 0.028, "relaxed_positions_of_atoms_that_moved_over_0.15_angstrom": {"Hf7": [6.19, 2.78, 9.34], "Hf8": [9.83, 2.94, 8.45], "Hf10": [10.7, 4.11, 4.35], "Hf13": [7.59, 6.41, 8.39], "Hf14": [4.09, 2.79, 0.74], "Hf15": [2.84, 3.36, 5.22], "Hf17": [4.69, 7.24, 6.16], "Hf19": [1.09, 6.25, 6.29], "Hf26": [8.71, 1.26, 4.95], "Hf30": [5.46, 1.46, 4.08], "Hf32": [6.99, 5.42, 0.46], "Hf34": [6.33, 4.08, 5.82], "Hf36": [8.41, 6.56, 5.13], "O37": [8.71, 4.39, 0.91], "O40": [9.33, 5.53, 3.63], "O47": [3.95, 3.3, 9.57], "O48": [6.05, 7.58, 7.62], "O50": [6.32, 4.91, 9.27], "O59": [9.3, 2.67, 3.6], "O61": [0.13, 4.13, 8.3], "O62": [4.76, 3.57, 4.2], "O65": [0.22, 5.44, 0.59], "O68": [4.73, 5.23, 6.25], "O69": [9.92, 1.53, 6.71], "O70": [9.63, 2.88, 6.2], "O71": [6.53, 8.09, 5.16], "O73": [10.45, 2.45, -0.42], "O74": [5.44, 10.34, 7.38], "O75": [10.35, 5.72, 5.73], "O78": [7.26, 0.52, 3.28], "O81": [1.51, 4.85, 4.9], "O84": [7.65, 5.29, 6.63], "O86": [3.62, 4.5, 1.89], "O87": [3.95, 6.72, 4.17], "O88": [0.81, 1.76, 8.89], "O89": [6.72, 5.45, 4.24], "O90": [6.02, 3.62, 0.66], "O92": [2.73, 3.7, 7.13], "O93": [9.01, 4.81, 8.9], "O100": [5.69, 3.05, 7.47], "O103": [6.93, 2.27, 5.17], "Co109": [4.41, 4.53, 8.04]}}, {"charge": "+3", "unpaired_electrons": 2, "carriers": "on or beside the defect", "lowest_of_the_charges_tried_at_fermi_levels": "above 1.11 eV and below 1.12 eV", "formation_energy_in_r2scan_ev": -3.9, "correction_included_in_hse06_ev": 1.38, "bonds_of_the_added_Co": "O at 1.79, O at 1.81, O at 1.81, O at 1.82 Å", "atoms_with_most_spin": [{"atom": "Co109", "spin": 1.84}], "other_minima": [{"uncorrected_energy_over_this_in_hse06_ev": 0.11, "unpaired_electrons": 4}, {"uncorrected_energy_over_this_in_hse06_ev": 0.23, "unpaired_electrons": 4}, {"uncorrected_energy_over_this_in_hse06_ev": 0.34, "unpaired_electrons": 4, "carriers": "some trapped elsewhere in the film"}, {"uncorrected_energy_over_this_in_hse06_ev": 0.43, "unpaired_electrons": 0}, {"uncorrected_energy_over_this_in_hse06_ev": 1.06, "unpaired_electrons": 2, "carriers": "some trapped elsewhere in the film"}, {"uncorrected_energy_over_this_in_hse06_ev": 2.26, "unpaired_electrons": 2, "carriers": "some trapped elsewhere in the film"}], "unpaired_electrons_tried_in_either_method": [0, 2, 4], "starts": {"HSE06": 8, "r²SCAN": 23}, "largest_force_ev_per_angstrom": 0.021, "relaxed_positions_of_atoms_that_moved_over_0.15_angstrom": {"Hf2": [10.56, 5.99, 9.25], "Hf3": [10.64, 9.04, 4.17], "Hf4": [8.84, 0.35, 9.8], "Hf7": [6.55, 2.84, 9.58], "Hf8": [9.45, 3.53, 7.49], "Hf9": [1.6, 3.32, 9.01], "Hf10": [10.6, 3.82, 4.49], "Hf12": [7.11, 9.45, 3.81], "Hf13": [7.35, 6.66, 8.47], "Hf14": [4.16, 2.78, 0.62], "Hf15": [2.87, 3.34, 5.15], "Hf18": [10.02, 5.94, 2.05], "Hf19": [1.14, 6.06, 6.26], "Hf20": [1.23, 1.32, 0.51], "Hf23": [10.17, 8.88, 7.87], "Hf26": [8.75, 1.09, 4.84], "Hf28": [0.82, -0.12, 7.72], "Hf29": [7.0, 9.47, 6.88], "Hf31": [8.64, 8.61, 0.49], "Hf32": [7.08, 5.54, 0.61], "Hf36": [8.12, 6.54, 5.2], "O37": [8.77, 4.49, 1.06], "O38": [10.3, 8.09, 1.93], "O39": [5.44, 1.25, 10.14], "O40": [9.84, 5.83, 4.14], "O45": [8.76, 8.23, 4.12], "O47": [3.78, 3.34, 9.44], "O48": [5.83, 7.94, 7.72], "O49": [1.08, 9.41, 3.17], "O50": [6.7, 4.93, 9.49], "O53": [0.07, 6.83, 7.86], "O54": [10.41, -0.26, 8.73], "O56": [2.88, 6.62, 7.24], "O58": [3.58, 6.86, -0.08], "O59": [9.18, 2.58, 3.55], "O61": [-0.34, 3.75, 9.25], "O62": [4.85, 3.47, 4.06], "O64": [1.94, 7.14, 2.13], "O65": [0.12, 5.62, 0.75], "O68": [4.41, 4.71, 6.18], "O69": [9.94, 2.04, 6.13], "O70": [8.44, 4.34, 5.83], "O71": [6.42, 8.01, 5.12], "O72": [6.54, 7.36, 10.37], "O73": [10.44, 1.98, -0.27], "O74": [5.45, 10.63, 7.4], "O75": [11.05, 4.57, 6.37], "O76": [8.22, 2.2, 8.67], "O80": [7.5, 10.17, 10.39], "O81": [1.64, 4.84, 4.76], "O83": [8.17, -1.02, 8.26], "O84": [6.6, 5.87, 6.66], "O85": [2.44, 1.45, 2.3], "O86": [3.6, 4.49, 1.8], "O87": [3.98, 6.59, 4.24], "O88": [1.01, 1.45, 9.05], "O89": [6.7, 5.37, 4.12], "O90": [6.01, 3.74, 0.68], "O91": [4.07, 8.77, 2.11], "O92": [2.5, 3.5, 7.16], "O93": [8.88, 5.34, 8.25], "O94": [8.06, 1.74, 0.55], "O95": [10.19, 9.99, 0.18], "O96": [8.0, 10.42, 5.37], "O97": [11.13, 1.33, 1.92], "O98": [1.32, 9.07, 8.2], "O100": [5.89, 3.21, 7.67], "O101": [10.58, 9.59, 6.11], "O103": [6.92, 2.1, 5.26], "O104": [10.4, 11.02, 3.85], "O106": [8.3, 6.84, 1.53], "O107": [3.81, 8.78, 9.46], "O108": [10.9, 4.12, 2.47], "Co109": [4.2, 3.82, 7.75]}}, {"charge": "+2", "unpaired_electrons": 3, "carriers": "on or beside the defect", "lowest_of_the_charges_tried_at_fermi_levels": "above 1.12 eV and below 3.45 eV", "formation_energy_in_r2scan_ev": -3.01, "correction_included_in_hse06_ev": 0.79, "bonds_of_the_added_Co": "O at 1.95, O at 2.04, O at 2.06, O at 2.06, O at 2.31 Å", "atoms_with_most_spin": [{"atom": "Co109", "spin": 2.71}], "other_minima": [{"uncorrected_energy_over_this_in_hse06_ev": 0.65, "unpaired_electrons": 1}], "unpaired_electrons_tried_in_either_method": [1, 3], "starts": {"HSE06": 2, "r²SCAN": 20}, "largest_force_ev_per_angstrom": 0.023, "relaxed_positions_of_atoms_that_moved_over_0.15_angstrom": {"Hf7": [6.13, 2.77, 9.34], "Hf8": [9.57, 2.99, 8.14], "Hf10": [10.77, 4.19, 4.28], "Hf14": [4.06, 2.77, 0.73], "Hf15": [2.91, 3.37, 5.24], "Hf17": [4.79, 7.18, 6.14], "Hf19": [1.17, 6.27, 6.26], "Hf32": [6.97, 5.39, 0.43], "Hf34": [6.6, 3.97, 5.85], "Hf36": [8.43, 6.63, 5.13], "O40": [9.39, 5.62, 3.61], "O43": [5.6, 6.34, 1.58], "O47": [3.91, 3.28, 9.54], "O50": [6.29, 4.92, 9.25], "O61": [0.05, 4.03, 8.32], "O62": [4.75, 3.5, 4.14], "O65": [0.2, 5.45, 0.56], "O68": [4.84, 5.16, 6.18], "O70": [8.57, 3.27, 6.41], "O75": [10.41, 5.73, 5.71], "O79": [8.65, 7.81, 6.99], "O81": [1.6, 4.89, 4.85], "O84": [7.49, 5.61, 6.63], "O86": [3.62, 4.5, 1.88], "O87": [4.01, 6.71, 4.14], "O88": [0.96, 1.63, 9.04], "O90": [5.99, 3.6, 0.63], "O92": [2.69, 3.74, 7.14], "O93": [8.92, 4.93, 8.84], "O95": [10.08, 9.91, 0.2], "O100": [5.7, 3.02, 7.43], "Co109": [4.41, 4.51, 7.96]}}, {"charge": "+1", "unpaired_electrons": 2, "carriers": "on or beside the defect", "lowest_of_the_charges_tried_at_fermi_levels": "above 3.45 eV and below 4.85 eV", "formation_energy_in_r2scan_ev": -0.62, "correction_included_in_hse06_ev": 0.3, "bonds_of_the_added_Co": "O at 2.12, O at 2.13, O at 2.19, O at 2.27 Å", "atoms_with_most_spin": [{"atom": "Co109", "spin": 1.98}], "other_minima": [{"uncorrected_energy_over_this_in_hse06_ev": 0.12, "unpaired_electrons": 2}], "unpaired_electrons_tried_in_either_method": [0, 2, 4], "starts": {"HSE06": 2, "r²SCAN": 20}, "largest_force_ev_per_angstrom": 0.039, "relaxed_positions_of_atoms_that_moved_over_0.15_angstrom": {"Hf7": [5.96, 2.84, 9.28], "Hf14": [4.02, 2.77, 0.8], "Hf23": [10.4, 8.93, 8.27], "O47": [3.88, 3.21, 9.6], "O50": [6.36, 4.91, 9.32], "O86": [3.57, 4.53, 1.9], "O90": [5.94, 3.61, 0.67], "O95": [10.08, 9.93, 0.17], "O100": [5.58, 3.13, 7.37], "Co109": [4.33, 4.8, 7.82]}}, {"charge": "0", "unpaired_electrons": 3, "carriers": "on or beside the defect", "lowest_of_the_charges_tried_at_fermi_levels": "above 4.85 eV", "formation_energy_in_r2scan_ev": 3.36, "bonds_of_the_added_Co": "O at 2.15, O at 2.17, O at 2.19, Hf at 2.72 Å", "atoms_with_most_spin": [{"atom": "Co109", "spin": 2.36}, {"atom": "Hf17", "spin": 0.11, "from_the_added_atom_angstrom": 2.7, "bonds": "O at 2.06, O at 2.10, O at 2.14, O at 2.17, O at 2.26, O at 2.35, O at 2.59, Co at 2.72 Å"}], "other_minima": [{"uncorrected_energy_over_this_in_hse06_ev": -0.16, "unpaired_electrons": 3, "carriers": "some trapped elsewhere in the film"}, {"uncorrected_energy_over_this_in_hse06_ev": 0.1, "unpaired_electrons": 1}], "unpaired_electrons_tried_in_either_method": [1, 3], "starts": {"HSE06": 3, "r²SCAN": 16}, "largest_force_ev_per_angstrom": 0.047, "relaxed_positions_of_atoms_that_moved_over_0.15_angstrom": {"Hf7": [5.97, 2.85, 9.32], "Hf23": [10.37, 8.93, 8.26], "O47": [3.88, 3.19, 9.65], "O48": [6.04, 7.95, 7.58], "O50": [6.64, 4.78, 9.47], "O75": [10.9, 4.98, 6.06], "O86": [3.53, 4.55, 1.92], "O90": [5.92, 3.61, 0.76], "O92": [2.52, 3.91, 7.12], "O95": [10.08, 9.92, 0.16], "O100": [5.62, 3.17, 7.41], "Co109": [4.36, 4.87, 7.79]}}]}